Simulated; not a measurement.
{"fragment": "Al(C2H5)2Cp", "formula": "AlC9H15", "abbreviations": {"Cp": "cyclopentadienyl, C5H5"}, "face": "RhAl(110)", "about": "Part of a network of reactions for the thermal atomic layer deposition of RhAl on itself. The slab was cut from the crystal at rev-vdW-DF2's lattice (a = 2.990 Å), and is 6.4 Å thick, with its lowest 50% of atoms held and Al and Rh outermost. In rev-vdW-DF2 it had the lowest surface energy of 8 endings of 5 low-index faces that aren't polar, each in its smallest cell, at chemical potentials midway between those of the film's equilibria with its two neighbouring solids. In rev-vdW-DF2's tests of this slab with Cl, CO and an adatom, a finer k-mesh than the energies' moved an energy of adsorption by up to 0.04 eV (2.3%), a wider cell (where the site was the same) by 0.009 eV (0.5%), and more held layers by 0.06 eV (3.7%), where the percentages are of those energies' mean size.", "method": "Plane-wave PAW DFT. rev-vdW-DF2 made the structures and vibrations, from starts that learned potentials proposed, and r²SCAN+rVV10, optB88-vdW and RPBE are single points on those structures. optB88-vdW is close kin to rev-vdW-DF2, so their agreement shows little, and RPBE has no dispersion, so it binds large fragments too weakly. A star marks what is adsorbed. Each fragment is alone in its cell on a clean face, where a film that grows is crowded and rough. Energies are electronic, with no zero-point energy unless they say so. The slab is Al56Rh56, with its lowest 56 atoms held, in a cell of 1.77 nm² by 25 Å, with a dipole correction. Its k-mesh is 2×2 shifted for structures and 2×2 shifted for energies, which are extrapolated from a Gaussian smearing of 0.2 eV. Each energy had a search for lower electronic states. rev-vdW-DF2's also tested for a magnet, and the other methods have spin only where it found one. Free molecules and solids were relaxed in rev-vdW-DF2 too, in cells and meshes of their own, and each method has one cutoff for them and the slab. Atoms count as bonded within 1.22 times the sum of their covalent radii plus 0.1 Å, and hollows of different stacking aren't told apart. Wavenumbers are with the slab held still, so by the reduced mass the stretch of a bond to one of its atoms is too low, by up to about half where that atom is much the lighter.", "search": "The learned potential PET-MAD relaxed 112 starts, which were made by docking it at random sites. It then tried 96 changes to the lowest. Another learned potential relaxed 144 more starts. DFT relaxed 4 of the proposed structures.", "known_errors": ["Against 9 binding energies of H, O and small molecules on Ru, Rh and Ir, derived from measurements, the mean absolute error was 0.33 eV (29% of the mean size) in rev-vdW-DF2, 0.49 (43%) in r²SCAN+rVV10, 0.33 (29%) in optB88-vdW and 0.29 (25%) in RPBE. In rev-vdW-DF2, all of them were too strong. RPBE's error is mostly that of NH₃ and two alkanes, which it binds too weakly or not at all. In rev-vdW-DF2, 7 differences between them of over 0.2 eV (0.61 on average) were 25% off, and 100% had the right sign. So rev-vdW-DF2 missed our pass mark (0.2 eV and 25%, with differences under 50% off and 85% right in sign). Trends between faces are barely tested. No measured case had a halogen, a precursor or a large ligand, or was on Mo or a compound.", "In all 26 whole reactions that were checked against tabulated enthalpies (of metal halides, carbonyls and RuO₄), all four methods put the way from the gaseous precursor to the film too far uphill, by a mean 1.6 to 1.9 eV a molecule (47% to 57% of the mean size). Their spread doesn't show this error, and how it's shared among the steps is unknown.", "A random 75 early fragments were searched again, about three times as hard and from another seed. In rev-vdW-DF2 that found a state over 0.1 eV lower (3% of a mean formation energy) in 6 of them, by at most 0.8 eV. The larger ones among them had had about 50 to 65 starts on PET-MAD, where later ones have 112."], "first_starts_that_became_something_else_on_PET-MAD": {"Al(C2H5)2* + (Cp)*": 5, "Al(cyclo[CH(CH3)CHCHCHCHCH])(C2H5)* + H*": 1, "Al(cyclo[CH(CH2CH3)CHCHCHCH])(C2H5)*": 1}, "adsorption_energy_eV": {"reaction": "Al(C2H5)2Cp(g) → Al(C2H5)2(Cp)*", "rev-vdW-DF2": -2.58, "r²SCAN+rVV10": -3.01, "optB88-vdW": -2.34, "RPBE": -0.46, "range": "2.55 eV, 122% of their mean size (0.67 eV without RPBE)", "signs": "agree"}, "formation_energy_eV": {"reaction": "Al(solid) + 9 CH4(g) → Al(C2H5)2(Cp)* + 10.5 H2(g)", "rev-vdW-DF2": 6.05, "r²SCAN+rVV10": 6.65, "optB88-vdW": 6.08, "RPBE": 9.28, "range": "3.23 eV, 46% of their mean size (0.60 eV without RPBE)", "signs": "agree"}, "desorption": {"about": "Whole, by detailed balance with an ideal gas, assuming that every collision sticks with no barrier, on 15 sites a nm². It may react sooner. The adsorbate's atoms vibrate harmonically on a rigid slab, with imaginary modes and those under 50 cm⁻¹ raised to that, which understates the entropy of what is loosely bound.", "°C": [200, 300, 400], "rev-vdW-DF2_zero_point_change_on_adsorbing_eV": -0.01, "free_energy_of_adsorption_at_10_Pa_eV": {"rev-vdW-DF2": [-0.97, -0.63, -0.29], "r²SCAN+rVV10": [-1.4, -1.06, -0.72], "optB88-vdW": [-0.72, -0.38, -0.05]}, "log10_rate_constant_per_s": {"rev-vdW-DF2": [-6.5, -1.8, 1.5], "r²SCAN+rVV10": [-11.1, -5.5, -1.7], "optB88-vdW": [-3.9, 0.4, 3.4], "range": [7.2, 5.9, 5.1]}, "unbound_at_this_structure_or_too_weakly_bound_for_a_rate_in": ["RPBE"]}, "in_rev-vdW-DF2": {"bonded": "Al to 1 Al and 2 Rh; C to 1 Rh (×5); C to 1 Al", "bonds_to_the_slab_Å": {"Al1–Rh(s)": [2.5, 2.57], "Al1–Al(s)": [2.61], "C9–Rh(s)": [2.3], "C16–Rh(s)": [2.25], "C18–Al(s)": [2.29], "C20–Rh(s)": [2.25], "C22–Rh(s)": [2.25], "C24–Rh(s)": [2.25]}, "own_bonds_Å": {"Al1–C2": 1.99, "C2–C5": 1.53, "Al1–C9": 2.27, "C9–C12": 1.53, "Al1–C18": 2.21, "C16–C18": 1.51, "C18–C20": 1.51, "C20–C22": 1.43, "C16–C24": 1.43, "C22–C24": 1.49}, "bader_charge_e": -0.07, "bader_charges_e": {"Al1": 2.09, "C2": -0.64, "C5": 0.03, "C9": -0.4, "C12": 0.03, "C16": -0.13, "C18": -0.69, "C20": -0.13, "C22": -0.15, "C24": -0.14}, "work_function_eV": {"clean": 5.02, "with_it": 4.38}, "d_band_centre_of_the_bonded_atoms_when_clean_eV": -1.62, "largest_move_of_a_slab_atom_Å": 0.22, "wavenumbers_cm-1": "63 72 75 102 132 137 148 158 182 212 213 219 235 247 267 275 324 333 368 373 516 550 569 575 603 747 752 800 806 863 889 903 910 914 934 950 951 955 978 986 988 1034 1039 1147 1160 1169 1186 1211 1222 1284 1318 1353 1361 1368 1395 1406 1419 1433 1442 1459 2788 2852 2902 2910 2918 2921 2941 2953 2964 2982 2986 3067 3070 3080 3088", "poses_and_their_eV_above_it_on_the_structures_mesh": [["Al to 1 Al and 2 Rh; C to 1 Rh (×5); C to 1 Al", 0.0], ["Al to 1 Al and 2 Rh; C to 1 Rh (×5); C to 1 Al", 0.2], ["Al to 1 Al and 2 Rh; C to 1 Rh (×4); C to 1 Al", 0.2]], "structure_Å": "Al1 0.00 0.00 1.92; C2 -1.13 0.04 3.55; H3 -1.82 0.90 3.46; H4 -1.78 -0.85 3.45; C5 -0.45 0.04 4.92; H6 0.19 -0.85 5.07; H7 -1.18 0.03 5.75; H8 0.19 0.92 5.07; C9 1.51 1.65 2.29; H10 2.58 1.89 2.17; H11 1.59 0.79 3.00; C12 0.81 2.81 3.00; H13 -0.29 2.73 2.99; H14 1.05 3.77 2.52; H15 1.13 2.88 4.05; C16 2.88 -1.74 2.04; H17 3.50 -0.96 2.49; C18 1.38 -1.70 2.22; H19 1.17 -1.41 3.27; C20 0.96 -3.14 2.05; H21 0.03 -3.49 2.49; C22 2.12 -3.98 2.01; H23 2.16 -4.98 2.42; C24 3.32 -3.10 2.01; H25 4.27 -3.44 2.43; Al(s) 1.14 -1.32 -0.02; Rh(s) 1.15 1.33 0.04; Rh(s) -1.30 -0.44 -0.18; Rh(s) 3.57 -2.21 -0.04; Rh(s) 1.19 -3.92 -0.04"}, "notes_on_the_results": {"doubts": ["It has a ring that lies on the slab, and holds its Al by only one carbon, so it's well on the way to splitting."]}, "run_times": ["a search for a fragment's poses with the learned potential PET-MAD (137 atoms): 1,277 s on 16 vCPUs (AMD EPYC).", "relaxations with a learned potential, and not DFT (137 atoms): 34 s on one shared H100.", "rev-vdW-DF2 relaxation of a slab, 5 runs (112 to 137 atoms): 67 to 1,902 s each on 16 vCPUs (AMD EPYC, Intel Xeon).", "rev-vdW-DF2 single point on a slab, with a search for lower electronic states, 3 runs (112 to 137 atoms): 44 to 496 s each on 16 vCPUs (AMD EPYC).", "r²SCAN+rVV10 single point on a slab, with a search for lower electronic states, 2 runs (112 to 137 atoms): 171 to 207 s each on 16 vCPUs (AMD EPYC).", "optB88-vdW single point on a slab, with a search for lower electronic states, 2 runs (112 to 137 atoms): 58 to 78 s each on 16 vCPUs (AMD EPYC, Intel Xeon).", "RPBE single point on a slab, with a search for lower electronic states, 2 runs (112 to 137 atoms): 45 to 47 s each on 16 vCPUs (AMD EPYC).", "rev-vdW-DF2 force constants of an adsorbate by finite differences in the DFT code, 5 runs (137 atoms): 814 to 1,527 s each on 16 vCPUs (AMD EPYC, Intel Xeon)."]}